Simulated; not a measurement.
{"formula": "Cs5SbS4Br2", "space_group": "Amm2", "property": "electric field gradients and quadrupole couplings", "method": {"name": "r²SCAN+rVV10", "program": "dft", "known_error": "In our tests on 74 crystals, 83 quadrupole couplings of various elements lay typically 10% from the measured ones, and within 25% four times in five, though small ones can be far off."}, "notes": ["The gradients are for atoms at rest. Vzz is the tensor's principal value of largest size. A coupling is the size of eQVzz/h, for the isotope's tabulated quadrupole moment Q (Stone, IAEA, INDC(NDS)-0833, 2021). A site's number counts its element's sites in the structure's order.", "Spin–orbit coupling is left out, which can move the gradients at and beside Sb. In our tests it moved some heavy elements' by next to nothing, and Bi's in Bi₂Se₃ by over half.", "The remaining notes are on the crystal's structure and ground state.", "The gap in r²SCAN+rVV10 is typically 20 to 30% too narrow, by our tests."], "caution": "Some of these results are doubtful; see the notes after them.", "structure": {"cell": {"a": 10.574, "b": 11.447, "c": 8.297}, "sites": [["Cs", "2a", 0, 0, 0], ["Cs", "8f", 0.2683, 0.1871, 0.4687], ["Sb", "2b", 0.5, 0, 0.9445], ["S", "4c", 0.3179, 0, 0.1063], ["S", "4e", 0.5, 0.1627, 0.7735], ["Br", "4d", 0, 0.2322, 0.7229]], "relaxed_in": "r²SCAN+rVV10", "starting_structure": "a calculated one from the Alexandria database"}, "values": {"sites": {"Cs1": {"Vzz_1e21_V_per_m2": -4.64, "asymmetry": 0.9, "isotope": "133Cs", "quadrupole_coupling_size_MHz": 0.385, "highest_NQR_line_MHz": 0.075}, "Cs2": {"Vzz_1e21_V_per_m2": 8.11, "asymmetry": 0.66, "isotope": "133Cs", "quadrupole_coupling_size_MHz": 0.673, "highest_NQR_line_MHz": 0.138}, "Sb": {"Vzz_1e21_V_per_m2": 1.1, "asymmetry": 0.83, "isotope": "121Sb", "quadrupole_coupling_size_MHz": 14.4, "highest_NQR_line_MHz": 3.92}, "S1": {"Vzz_1e21_V_per_m2": 19.2, "asymmetry": 0.06, "isotope": "33S", "quadrupole_coupling_size_MHz": 32.3, "highest_NQR_line_MHz": 16.2}, "S2": {"Vzz_1e21_V_per_m2": 19.4, "asymmetry": 0.05, "isotope": "33S", "quadrupole_coupling_size_MHz": 32.5, "highest_NQR_line_MHz": 16.2}, "Br": {"Vzz_1e21_V_per_m2": -3.67, "asymmetry": 0.13, "Vzz_axis": "at 43° to its shortest bond (to Cs)", "isotope": "79Br", "quadrupole_coupling_size_MHz": 27.4, "highest_NQR_line_MHz": 13.7}}}, "ground_state": {"method": "r²SCAN+rVV10", "program": "dft", "energy_above_hull_meV_per_atom": 74, "magnetic_order": "none"}, "notes_on_the_results": {"notes": ["Among the atoms of Br, Vzz lies along 2 different directions.", "By Löwdin's projections, Br's p orbital along the axis of Vzz holds 1.82 electrons, and the two across it 1.81 each on average. These counts move charge from anions to cations, so they compare only between sites with like neighbours, and to about 0.03 electron. In our tests an imbalance of under 0.2 electron followed the gradient poorly.", "Where the asymmetry is near 1, Vzz's sign and axis say little."]}, "run_times": {"this_property": ["r²SCAN+rVV10 single point with electric field gradients (12 atoms, 96 k-points): 37 s on 4 vCPUs (Intel Xeon).", "r²SCAN+rVV10 single point (12 atoms, 96 k-points): 46 s on 4 vCPUs (Intel Xeon).", "Together these used 5.5 vCPU-minutes."]}}